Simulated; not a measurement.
{"formula": "YbCu2Ge2", "space_group": "I4/mmm", "property": "relaxed structure and formation energy", "method": {"name": "r²SCAN", "program": "dft", "known_error": "On alloys and other crystals with few anions or none in our tests, it missed measured formation enthalpies by 0.05 eV per atom and volumes by 1.5% on average."}, "notes": ["A learned potential took the relaxation's first steps, and DFT finished it. No distortion of lower symmetry was looked for, except any that an order of spins or orbitals brings, so the crystal may be unstable against one.", "The hull is built from a list of measured and predicted phases of these elements, in the same method. Most of those were relaxed by a learned potential and then loosely by DFT, which in a few left the potential's cell as it was.", "In our tests the cohesive energies of 22 transition metals missed by 0.4 eV per atom on average, and a compound carries its elements' errors in proportion.", "The states at the Fermi level are averaged over about 0.1 eV.", "The formation energy is relative to fcc Yb, fcc Cu and diamond Ge.", "Our list of phases has no other structure of this formula, so none was compared.", "r²SCAN binds trivalent Yb too weakly, by about 0.6 eV for each Yb atom beyond its usual error, and divalent YbCl₂ by 0.4, in our tests against measurement. It also puts Yb's filled 4f levels too high, which narrows the gap of a compound of divalent Yb or closes it."], "caution": "Some of these results are doubtful; see the notes after them.", "values": {"formation_energy_eV_per_atom": -0.478, "energy_above_hull_meV_per_atom": 0, "cohesive_energy_eV_per_atom": 3.99, "band_gap_eV": 0.0, "states_at_fermi_level_per_eV_per_atom": 0.48, "unenhanced_sommerfeld_coefficient_mJ_per_K2_per_mol_of_atoms": 1.14, "density_g_per_cm3": 8.84, "volume_Å3_per_atom": 16.74, "magnetic_order": "none", "formation_energy_with_spin_orbit_eV_per_atom": -0.486, "band_gap_with_spin_orbit_eV": 0.0, "states_at_fermi_level_with_spin_orbit_per_eV_per_atom": 0.87, "dimensions_of_bonding": 3, "is_polar": false, "nearest_neighbours_Å": {"Cu–Ge": 2.42, "Yb–Ge": 3.11}, "neighbours": {"Yb": "8 Ge at 3.11 Å and 8 Cu at 3.26 Å", "Cu": "4 Ge at 2.42 Å, 4 Cu at 2.86 Å and 4 Yb at 3.26 Å", "Ge": "4 Cu at 2.42 Å, 1 Ge at 2.45 Å and 4 Yb at 3.11 Å"}, "lowest_mixture_of_other_formulas": [{"formula": "Yb3Cu4Ge4", "space_group": "Immm", "share_of_atoms": 0.67, "formation_energy_eV_per_atom": -0.553, "structure_is_from": "the Materials Project"}, {"formula": "YbCu9Ge4", "space_group": "I4/mcm", "share_of_atoms": 0.243, "formation_energy_eV_per_atom": -0.157, "structure_is_by_analogy": true}, {"formula": "Ge", "share_of_atoms": 0.087}], "energy_above_that_mixture_meV_per_atom": -70}, "measured": ["Measured: band gap 0 eV (metallic, no gap)."], "structure": {"cell": {"a": 4.049, "c": 10.211}, "sites": [["Yb", "2a", 0, 0, 0], ["Cu", "4d", 0, 0.5, 0.25], ["Ge", "4e", 0, 0, 0.3801]], "relaxed_in": "r²SCAN", "before_relaxation": {"source": "a calculated one from the Materials Project", "space_group": "I4/mmm", "cell": {"a": 4.108, "c": 10.179}, "sites": [["Yb", "2a", 0, 0, 0], ["Cu", "4d", 0, 0.5, 0.25], ["Ge", "4e", 0, 0, 0.3794]]}}, "notes_on_the_results": {"notes": ["The values with spin–orbit coupling rest on a further run, with no atom moved. All the others leave it out. The coupling's change in the states at the Fermi level is so large that it may come from a sharp peak in the density of states, and is then unreliable.", "The relaxed crystal is itself among the listed phases, one from the Materials Project, and the Materials Project or the COD lists a sample in its space group.", "No lower state came from starting with parallel or opposed spins."]}, "run_times": {"relaxation_and_ground_state": ["r²SCAN single point, 10 runs: from 7 s (5 atoms, 392 k-points, light settings) to 1.7 min (10 atoms, 200 k-points, spin-polarised, light settings) on 4 vCPUs (AMD EPYC), summing to 5.7 min.", "r²SCAN single point (10 atoms, 288 k-points, spin-polarised, light settings): 40 s on 16 vCPUs (AMD EPYC).", "r²SCAN relaxation, 2 runs (5 atoms, 4 steps): 37 s (512 k-points) and 54 s (1,125 k-points) on 4 vCPUs (AMD EPYC).", "r²SCAN single point with band energies (5 atoms, 512 k-points, bands at 284 k-points): 25 s on 4 vCPUs (AMD EPYC).", "r²SCAN single point with density of states (5 atoms, 243 k-points, 1,944-point k-mesh for the density of states): 13 s on 4 vCPUs (AMD EPYC).", "r²SCAN+SOC single point with density of states (5 atoms, 243 k-points, 1,944-point k-mesh for the density of states): 40 s on 16 vCPUs (AMD EPYC).", "Together these used 53 vCPU-minutes."]}}